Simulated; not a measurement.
{"formula": "MgIrGa4", "space_group": "Pmma", "property": "relaxed structure and formation energy", "method": {"name": "r²SCAN", "program": "dft", "known_error": "On alloys and other crystals with few anions or none in our tests, it missed measured formation enthalpies by 0.05 eV per atom and volumes by 1.5% on average. Its competing phases and elements may have used any of our builds. Put on one zero, their energies agreed within 0.13 meV per atom in nine of ten, but about one magnetic run in fifty ended in another state."}, "notes": ["A learned potential took the relaxation's first steps, and DFT finished it. No distortion of lower symmetry was looked for, except any that an order of spins or orbitals brings, so the crystal may be unstable against one.", "The values with spin–orbit coupling rest on a further run, with no atom moved. All the others leave it out.", "The hull is built from a list of measured and predicted phases of these elements, in the same method. Most of those were relaxed by a learned potential and then loosely by DFT, which in a few left the potential's cell as it was.", "In our tests the cohesive energies of 22 transition metals missed by 0.4 eV per atom on average, and a compound carries its elements' errors in proportion.", "The states at the Fermi level are averaged over about 0.1 eV.", "A label such as Ga1 counts that element's sites, in the structure's order.", "The formation energy is relative to hcp Mg, fcc Ir and α-Ga.", "Our list of phases has no other structure of this formula, so none was compared."], "structure": {"cell": {"a": 8.049, "b": 3.847, "c": 6.634}, "sites": [["Mg", "2e", 0.25, 0, 0.4057], ["Ir", "2e", 0.25, 0, 0.8031], ["Ga", "2a", 0, 0, 0], ["Ga", "2f", 0.25, 0.5, 0.0801], ["Ga", "4j", 0.0571, 0.5, 0.6814]], "relaxed_in": "r²SCAN", "before_relaxation": {"source": "a guess, made by putting other elements into a known structure and scaling its cell", "space_group": "Pmma", "cell": {"a": 8.096, "b": 3.873, "c": 6.699}, "sites": [["Mg", "2e", 0.25, 0, 0.4088], ["Ir", "2e", 0.25, 0, 0.809], ["Ga", "2a", 0, 0, 0], ["Ga", "2f", 0.25, 0.5, 0.0706], ["Ga", "4j", 0.0655, 0.5, 0.6848]]}}, "values": {"formation_energy_eV_per_atom": -0.332, "energy_above_hull_meV_per_atom": 36, "cohesive_energy_eV_per_atom": 3.7, "band_gap_eV": 0.0, "states_at_fermi_level_per_eV_per_atom": 0.17, "unenhanced_sommerfeld_coefficient_mJ_per_K2_per_mol_of_atoms": 0.41, "density_g_per_cm3": 8.01, "volume_Å3_per_atom": 17.12, "magnetic_order": "none", "formation_energy_with_spin_orbit_eV_per_atom": -0.326, "band_gap_with_spin_orbit_eV": 0.0, "states_at_fermi_level_with_spin_orbit_per_eV_per_atom": 0.17, "dimensions_of_bonding": 3, "is_polar": false, "nearest_neighbours_Å": {"Ir–Ga": 2.4, "Ga–Ga": 2.58, "Mg–Ir": 2.64}, "neighbours": {"Mg": "1 Ir at 2.64 Å and 12 Ga at 2.89 to 3.36 Å", "Ir": "8 Ga (2 at 2.40, 4 at 2.60 and 2 at 2.66 Å) and 1 Mg at 2.64 Å", "Ga1": "2 Ir at 2.40 Å (180° apart), 8 Ga (4 at 2.83 and 4 at 2.89 Å) and 2 Mg at 3.36 Å", "Ga2": "2 Ir at 2.66 Å, 8 Ga (4 at 2.83, 2 at 2.94 and 2 at 3.07 Å) and 2 Mg at 2.89 Å [distorted cuboctahedron]", "Ga3": "6 Ga (1 at 2.58 and 5 at 2.89 to 3.11 Å), 2 Ir at 2.60 Å and 4 Mg (2 at 3.08 and 2 at 3.18 Å)"}, "shortest_distances_of_other_pairs_Å": {"Mg–Mg": 3.85, "Ir–Ir": 3.85}, "lowest_mixture_of_other_formulas": [{"formula": "MgIrGa2", "space_group": "P2_1/c", "share_of_atoms": 0.438, "formation_energy_eV_per_atom": -0.549, "structure_is_by_analogy": true}, {"formula": "Ir3Ga16", "space_group": "Ccce", "share_of_atoms": 0.362, "formation_energy_eV_per_atom": -0.278, "structure_is_by_analogy": true}, {"formula": "Mg2Ga5", "space_group": "I4/mmm", "share_of_atoms": 0.2, "formation_energy_eV_per_atom": -0.137, "structure_is_from": "the Materials Project"}], "energy_above_that_mixture_meV_per_atom": 36}, "notes_on_the_results": {"notes": ["No moments survive from a start with parallel spins."]}, "run_times": {"relaxation_and_ground_state": ["The learned potential PET-MAD, first guess at the structure, which DFT may not use (12 atoms): 12 s on 4 vCPUs (AMD EPYC).", "r²SCAN single point, 4 runs (12 atoms): from 12 s (168 k-points, light settings) to 25 s (420 k-points) on 4 vCPUs, summing to 75 s.", "r²SCAN relaxation, 2 runs (12 atoms, 6 steps): 15 s (200 k-points) and 24 s (420 k-points) on 16 vCPUs (AMD EPYC).", "r²SCAN single point with band energies (12 atoms, 250 k-points, bands at 204 k-points): 12 s on 16 vCPUs (AMD EPYC).", "r²SCAN single point with density of states (12 atoms, 108 k-points, 864-point k-mesh for the density of states): 20 s on 16 vCPUs (AMD EPYC).", "r²SCAN+SOC single point with density of states (12 atoms, 108 k-points, 864-point k-mesh for the density of states): 52 s on 16 vCPUs (AMD EPYC).", "Together these used 39 vCPU-minutes."]}}